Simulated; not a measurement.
{"formula": "HgCdSeS", "space_group": "R3m", "property": "lattice thermal conductivity", "of": {"temperature_K": 300}, "method": {"name": "the phonons' Boltzmann equation with three-phonon, four-phonon and isotope scattering, and wave-like tunnelling between branches, on forces from r²SCAN+rVV10", "program": "The DFT code, phono3py 4.13 and FourPhonon 1.3, with our own scripts for the force constants", "known_error": "In our tests near 300 K, some in PBEsol, crystals that were too anharmonic for this method or had imaginary modes came out at 0.3 to 4 times the measured value."}, "notes": ["Hg and Cd are ordered here on sites with like surroundings, over which a real sample may mix them at random. The conductivity is the ordered model's. Scattering by disorder is left out, so the disordered alloy's may be several times lower, above all where it mixes unlike masses.", "Wavevectors q are in the reciprocal axes of the conventional cell.", "The values leave out spin–orbit coupling.", "The remaining notes are on the crystal's structure and ground state.", "The ground state's two gaps alone don't show whether spin–orbit coupling has inverted the bands."], "caution": "Some of these results are doubtful; see the notes after them.", "structure": {"cell": {"a": 4.239, "c": 20.782}, "sites": [["Hg", "3a", 0, 0, 0], ["Cd", "3a", 0, 0, 0.4917], ["Se", "3a", 0, 0, 0.6192], ["S", "3a", 0, 0, 0.1227]], "relaxed_in": "r²SCAN+rVV10", "starting_structure": "a calculated one from the Alexandria database"}, "values": {"conductivity_W_per_m_K": null}, "ground_state": {"method": "r²SCAN+rVV10", "program": "dft", "energy_above_hull_meV_per_atom": 37, "magnetic_order": "none"}, "notes_on_the_results": {"notes": ["The conductivity isn't settled, since at 300 K the calculated widths of its phonons are on average 9.5% of their frequencies, and we trust this perturbation theory only up to 8%. Without four-phonon scattering, whose calculated rates are unsure once they are so high, the mean width would be 3.5%. The fitted force constants give no imaginary phonon.", "The solution itself came to 0.83 W/(m K), as a mean over directions. That and the figures below may be far off, and count as no values. In our tests, crystals that were too anharmonic mostly came out at 0.4 to 0.9 times their measured conductivities, but CuI at 4 times. The force constants were fitted to the forces in 150 randomly displaced supercells, without the long-range forces of Born charges, for which the crystal's gap in r²SCAN+rVV10 is too narrow.", "By direction, the solution came to 1.01 W/(m K) in the plane of a and b, and 0.47 along c.", "The heat capacity is 1.46 MJ/(m³ K). In displacements as large as classical thermal motion's, the cubic forces are 26% of the harmonic ones. The strongest bonds set that figure, which says little of a loosely held atom. Over all the modes, most of which carry little heat, the phonons' widths are on average 9.5% of their frequencies, and would be 3.5% without four-phonon scattering. Four-phonon collisions make 44% of the scattering of those that carry the heat.", "Half of the heat is carried by phonons below 55 cm⁻¹, and nine tenths below 112, in a spectrum that reaches 279 and whose widest gap runs from 194 to 235. Half is carried by free paths of over 5.2 nm, in modes that hold 4.5% of the heat capacity. Half is carried by phonons that are faster than 1.4 km/s, and half by those that live longer than 3.2 ps. These medians follow whichever modes still carry the heat, so more scattering can raise them. Those figures are of the mean over directions. In the worst one, half of the heat is carried by modes that hold 1.1% of the heat capacity, and the carriers' velocities have a median component that way of 0.84 km/s, and their lifetimes a median of 2.9 ps. In the best, those are 2.8%, 1.1 km/s and 3.3 ps.", "By frequency, in steps of 20 cm⁻¹ from zero, the shares of the heat are 19, 12, 27, 16, 11, 9 and 1%, with 5% above 140. By branch, counted from the lowest at each wavevector, the first 6 carry 8, 11, 10, 24, 30 and 12%, and the other 6 together 5%.", "These are the 8 modes with the largest shares of the heat on this mesh of 3,249 wavevectors, each with its number of equivalent wavevectors, its frequency, speed and lifetime, and their joint share: branch 2 at q = (1/19, 0, 0), ×6, 7 cm⁻¹, 1.4 km/s, 100 ps, 3.3%; branch 1 at q = (1/19, 0, 0), ×6, 6 cm⁻¹, 1.4 km/s, 70 ps, 2.3%; branch 3 at q = (1/19, 0, 0), ×6, 16 cm⁻¹, 2.9 km/s, 10 ps, 1.4%; branch 2 at q = (0, 1/19, 1/3), ×6, 11 cm⁻¹, 1.5 km/s, 28 ps, 1.0%; branch 3 at q = (0, 0, 1/3), ×2, 19 cm⁻¹, 3.6 km/s, 9.0 ps, 0.8%; branch 1 at q = (0, 0, 1/3), ×2, 7 cm⁻¹, 1.1 km/s, 84 ps, 0.8%; branch 2 at q = (0, 0, 1/3), ×2, 7 cm⁻¹, 1.1 km/s, 84 ps, 0.8%; branch 1 at q = (1/19, 0, 1/3), ×6, 11 cm⁻¹, 1.5 km/s, 21 ps, 0.8%. The modes nearest Γ also stand for the longer waves that the mesh misses, so their shares, and those of the lowest frequencies, depend on the mesh. The four-phonon rates are sampled at random, so the lifetime and share of a mode that is scattered mostly that way can be far off.", "It would be 104% higher without four-phonon scattering, 1% higher with one isotope of each element, and 2% lower by relaxation times, which treat every collision as resisting the flow. The rise without four-phonon scattering is more than those collisions' share suggests, partly since it rests on modes with little other scattering, which are sampled coarsely. Tunnelling between modes gives 11% of it, or 0.09 W/(m K), which is left out of the shares of the heat above. Our own correction for the longest sound waves, which phono3py's mesh samples poorly, gives 5% of the conductivity. In grains of 100 nm, whose walls scatter every phonon, it is 0.75 W/(m K), or 90% as much. Of the heat in those grains, tunnelling aside, half is carried below 57 cm⁻¹ and nine tenths below 114, and the lowest three branches carry 25%. With the bulk crystal's tunnelling, the conductivity within such a grain is 0.92 W/(m K) along a, 0.92 along b and 0.41 along c. Tunnelling isn't calculated again for the mean values without four-phonon scattering, with one isotope of each element and in grains, but is held at 0.09 W/(m K).", "By the fitted force constants, the lowest optical mode at Γ is 23 cm⁻¹, moving the atoms mostly perpendicular to c, with 52% of its kinetic energy on Cd, 31% on Hg and 13% on S; and the lowest mode of the waves that double the cell, at q = (0, 1/2, 1), is 9 cm⁻¹, moving the atoms mostly perpendicular to c, with 83% of its kinetic energy on Hg and 17% on Se. Under 40 cm⁻¹ the fit can be off by tens of cm⁻¹, and can hide a weak instability.", "At 300 K its phonons are strongly damped. Heat then also shifts their frequencies, which is left out, and can change the value by a third or more.", "In its harmonic spectrum, by frozen waves, a mode at Γ or on the zone's boundary is too soft, beside the calculation's noise, to be sure of its frequency or that it's real.", "The remaining notes are on the crystal's structure and ground state.", "In r²SCAN+rVV10, a gap as narrow as this crystal's is often half the real one, or less."]}, "run_times": {"this_property": ["Drawing of randomly displaced supercells: 1 s on 4 vCPUs (AMD EPYC).", "r²SCAN+rVV10 single point, 150 runs: from 10 s (16 atoms, 36 k-points) to 1.8 min (32 atoms, 48 k-points) on 16 vCPUs, summing to 63 min.", "r²SCAN+rVV10 single point, 4 runs (16 atoms, 3×3×3 k-mesh): 21 to 24 s each on 4 vCPUs (AMD EPYC), summing to 90 s.", "phono3py and FourPhonon, phonon Boltzmann transport with three-phonon scattering and randomly sampled four-phonon processes, after a fit of force constants to given forces (4 atoms, 3,249 three-phonon q-points): 2.5 min on 16 vCPUs (Intel Xeon).", "Together these used 18 vCPU-hours."]}}